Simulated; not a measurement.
{"subject": "Diffusion of one Mo adatom on Cu(100) with Mg in a quarter of its top layer", "series": ["Adatoms on Cu(100) with Mg in a quarter of its top layer, in which the adatom changes", "Mo adatoms on Cu(100), with a solute in a quarter of its top layer, in which the solute changes"], "substrate": "The cell has Cu₇₆Mg₄ and one adatom, in 10.07 × 10.07 Å at 90°, and is 22.6 Å high. It was cut from the fcc crystal (a = 3.561 Å in r²SCAN+rVV10), with close-packed rows along x, and its lowest 32 atoms are held. The added element's arrangement is a chosen model, p(2×2), and wasn't compared with others, such as mixed, clustered or misfitted ones. The clean slab was relaxed in each semilocal method, also from one random shake, which found nothing lower by over 0.02 eV. No other reconstruction was tried, whatever the real face does.", "method": {"r²SCAN+rVV10": "Plane-wave PAW in the DFT code, with a cutoff of 450 eV (the middle of a smooth one), 3 × 3 k-points centred on Γ, Gaussian smearing of 0.15 eV extrapolated to zero, and a dipole correction. Spin is collinear, with a free moment. Each site and saddle is converged to 0.03 eV/Å on DFT's own forces, and each saddle's DFT curvature along its path is negative or nearly zero, unless a doubt says otherwise. Forces had an SCF tolerance of 1e-6 eV an atom, which is looser than the default. Each energy had the default, and the program's search for lower electronic states.", "PBEsol": "Converged in the same way at its own lattice constant (+0.1%), with a cutoff of 420 eV. Its points began at r²SCAN+rVV10's, and it had no search of its own for other sites or paths.", "RPBE": "Converged in the same way at its own lattice constant (+3.2%), with a cutoff of 420 eV. Its points began at r²SCAN+rVV10's, and it had no search of its own for other sites or paths.", "search": "The learned potential PET-MAD-S v1.6.0 and then PET-OMat-S v1.0.0, corrected to this case's 26 r²SCAN+rVV10 points, proposed the structures. From 9 unlike places it found 1 site and traced 2 paths between sites, and 4 exchanges with one surface atom, of which DFT followed the lowest if it came within about 0.6 eV of the hops. Every energy here is DFT's, but which sites a saddle joins, and the stability of each point in other directions, rest on that corrected potential.", "left_out": "The energies have no zero-point or thermal part, and no spin–orbit coupling. The cell is neutral, and the surface has no defects but those named."}, "known_errors": ["No measurement on a strained, capped, alloyed or partly covered metal was compared. Against 87 measured barriers on flat faces, mostly of metals, r²SCAN+rVV10's median error is 26% (0.08 eV), more often too high than too low, which misses our mark of 20%. Between cases that share an adatom or a substrate and differ by over 0.1 eV, it has the right order in 169 of 186 pairs, with a mean error of 47% of the mean difference. The measurements have errors too, and those of different laboratories sometimes differ severalfold. On the 67 that all three have, the median errors are 25% in r²SCAN+rVV10, 26% in PBEsol and 19% in RPBE.", "Against 26 measured adsorption energies of metal atoms, nearly all on metals, r²SCAN+rVV10's median error is 26% (0.53 eV; always guessing the measured median gives 15%), and it binds too strongly in 21. That misses our mark of 10%.", "A harder search from other starts, begun on another potential, was made for 24 random cases of this sort. It changed none of 31 barriers by over 0.03 eV, and 2 more had a value in only one of the searches. Rearranged structures are only met by chance, and it met one over 0.1 eV below the usual search's lowest in 1 of those cases. In one its lowest site was 1.6 eV (20%) higher.", "In 15 random cases on flat metals, two more layers with a finer k-mesh and more vacuum changed barriers by a mean of 0.01 eV (2% of their mean size) and at most 0.03 eV, and adsorption energies by a mean of 0.04 eV (1% or less of their mean size) and at most 0.14 eV. In 1 case the larger cell gave no barrier. In one more the two cells' lowest sites were unlike structures, 2.8 eV apart.", "In 11 random cases on flat metals, a wider cell changed barriers by a mean of 0.01 eV (3% of their mean size) and at most 0.07 eV, and adsorption energies by a mean of 0.04 eV (1% of their mean size) and at most 0.11 eV. In one more the two cells' lowest sites were unlike structures, 1.1 eV apart."], "meanings": "An adsorption energy is from the clean slab and the free atom, and is negative where the atom binds. A barrier for hopping is the highest saddle on the lowest route that was found from the adatom's lowest site to a copy of it, less that site's energy. A structure counts as rearranged, and not as a site, if an atom of the slab has left its place, or if the adatom lies over 2 Å below where it would touch the slab from above (by covalent radii). In an exchange the adatom takes a surface atom's place, and that atom becomes the adatom. Its barrier also counts from the lowest site.", "doubts": ["Some of these results are doubtful; see the notes after them."], "energies_eV": {"barrier for hopping, in the easiest direction": {"r²SCAN+rVV10": 0.522, "PBEsol": 0.679, "RPBE": 0.472}, "barrier for exchange with a surface atom": {"r²SCAN+rVV10": 0.736, "PBEsol": 0.701, "RPBE": 0.726}, "adsorption energy": {"r²SCAN+rVV10": -2.544, "PBEsol": -2.98, "RPBE": -2.115}, "adsorption energy in the rearranged structure": {"r²SCAN+rVV10": -3.041}}, "agreement_between_methods": ["The barrier for hopping spans 0.207 eV among these 3 methods, or 37% of their mean size.", "The adsorption energy spans 0.865 eV among these 3 methods, or 34% of their mean size.", "Of the easiest hop and exchange, the easiest hop is lower in r²SCAN+rVV10, PBEsol and RPBE.", "They agree on the sign of each energy that more than one of them gives."], "rates_per_second": {"about": "At 25, 100, 250 and 400 °C, for crossing one copy of that saddle from the site that its barrier counts from, by transition-state theory with no tunnelling or recrossing. Every method takes r²SCAN+rVV10's prefactors, which treat the adatom alone, on a held slab, as a quantum harmonic oscillator. The prefactors haven't been checked against measurements, and an error of 0.1 eV in a barrier changes a rate 49-fold at 25 °C and 5.6-fold at 400 °C.", "hopping, in the easiest direction": {"prefactor": "3.0e12, 2.9e12, 2.9e12, 2.9e12 (from vibrations of 1.8, 2.6 and 4.0 THz at the site, and 1.6 and 3.9 THz across the saddle)", "r²SCAN+rVV10": "4.4e3, 2.6e5, 2.7e7, 3.6e8", "PBEsol": "9.8e0, 2.0e3, 8.4e5, 2.4e7", "RPBE": "3.1e4, 1.2e6, 8.3e7, 8.6e8", "fastest_over_slowest": "3.2e3, 6.2e2, 99, 35"}, "exchange with a surface atom": {"prefactor": "3.0e12, 2.9e12, 2.9e12, 2.9e12 (assumed to be that for hopping in the easiest direction, so these rates may be tenfold off or more)", "r²SCAN+rVV10": "1.1e0, 3.4e2, 2.4e5, 9.1e6", "PBEsol": "4.2e0, 1.0e3, 5.2e5, 1.7e7", "RPBE": "1.6e0, 4.6e2, 3.0e5, 1.1e7", "fastest_over_slowest": "3.9, 3, 2.2, 1.8"}}, "routes_in_r²SCAN+rVV10": {"barrier for hopping, in the easiest direction": "Routes of this height span the whole plane. On the corrected potential one of them has 2 moves, of 1.8 and 3.3 Å, and advances by (0.0, -5.0) Å.", "barrier for exchange with a surface atom": "On the corrected potential the Mg atom that is pushed out ends 4.4 Å from where the adatom was."}, "sites_and_saddles_in_r²SCAN+rVV10": {"lowest site": {"place": "0.5 Å from a fourfold hollow", "nearest_neighbours_A": "1 Cu at 2.51, 2 Cu at 2.66, 1 Mg at 2.94", "height_over_the_clean_slab's_outermost_atom_A": 1.56, "most_displaced_atom_of_the_slab": "Mg, by 0.24 Å", "adatom's_Bader_charge_e": 0.04, "adatom's_Hirshfeld_moment_muB": 4.07, "cell's_moment_muB": 4.19, "change_in_the_work_function_eV": -0.27, "atoms_around_the_adatom_A": "Mo 0.00 0.00 0.00; Cu 1.00 0.99 -2.07; Cu -1.56 0.75 -2.02; Cu 0.76 -1.56 -2.01; Mg -1.79 -1.80 -1.49; Cu -0.38 -0.38 -3.83; Mg -1.61 3.25 -1.51; Mg 3.25 -1.62 -1.51; Cu 0.89 3.46 -2.10; Cu 3.46 0.89 -2.10"}, "saddle of the hop": {"energy_over_the_lowest_site_eV": 0.522, "place": "the site atop an atom", "nearest_neighbours_A": "1 Cu at 2.47", "height_over_the_clean_slab's_outermost_atom_A": 1.83, "most_displaced_atom_of_the_slab": "Cu, by 0.10 Å", "adatom's_Bader_charge_e": -0.08, "adatom's_Hirshfeld_moment_muB": 4.54, "cell's_moment_muB": 4.61, "change_in_the_work_function_eV": -0.3, "adatom's_rough_share_of_the_motion_along_the_path": 0.96, "atoms_around_the_adatom_A": "Mo 0.00 0.00 0.00; Cu 0.00 0.00 -2.47; Mg 0.00 2.51 -1.82; Mg 0.00 -2.51 -1.82; Cu 2.48 0.00 -2.23; Cu -2.48 0.00 -2.23"}, "saddle of the exchange": {"energy_over_the_lowest_site_eV": 0.736, "nearest_neighbours_A": "2 Cu at 2.54, 1 Cu at 2.65, 1 Mg at 2.90", "height_over_the_clean_slab's_outermost_atom_A": 1.28, "most_displaced_atom_of_the_slab": "Mg, by 1.85 Å, with its neighbours 2 Cu at 2.55, 1 Cu at 2.71, 1 Mo at 2.90 Å", "adatom's_Bader_charge_e": -0.04, "adatom's_Hirshfeld_moment_muB": 3.99, "cell's_moment_muB": 4.23, "change_in_the_work_function_eV": -0.26, "adatom's_rough_share_of_the_motion_along_the_path": 0.4, "atoms_around_the_adatom_A": "Mo 0.00 0.00 0.00; Cu 1.18 -1.36 -1.78; Cu -1.36 1.18 -1.78; Cu -1.42 -1.42 -1.73; Mg 2.05 2.05 -0.03; Cu -0.13 -0.13 -3.48; Cu 1.01 3.55 -1.80; Cu 3.56 1.01 -1.80"}, "end of the exchange": {"nearest_neighbours_A": "2 Cu at 2.53, 2 Cu at 2.55, 1 Cu at 2.65, 2 Cu at 2.68, 1 Cu at 2.73, 1 Mg at 2.84", "height_over_the_clean_slab's_outermost_atom_A": -0.22, "most_displaced_atom_of_the_slab": "Mg, by 2.65 Å, with its neighbours 1 Cu at 2.52, 1 Cu at 2.66, 1 Cu at 2.67, 1 Mo at 2.84 Å", "place": "in the place of the atom that it pushed out", "adatom's_Bader_charge_e": 0.23, "adatom's_Hirshfeld_moment_muB": 2.4, "cell's_moment_muB": 3.04, "change_in_the_work_function_eV": -0.31, "atoms_around_the_adatom_A": "Mo 0.00 0.00 0.00; Cu -2.51 0.06 -0.29; Cu 0.06 -2.51 -0.29; Cu 0.08 2.54 -0.23; Cu 2.54 0.08 -0.23; Cu -1.22 -1.22 -2.01; Cu -1.21 1.31 -2.00; Cu 1.31 -1.21 -2.00; Cu 1.31 1.31 -2.01; Mg 1.58 1.58 1.75; Cu -2.46 -2.46 -0.23; Cu 2.57 -2.45 -0.22; Cu -2.45 2.57 -0.22; Cu 2.65 2.65 -0.26; Cu 0.05 0.05 -3.78"}, "rearranged structure": {"energy_over_the_lowest_site_eV": -0.497, "nearest_neighbours_A": "1 Cu at 2.48, 1 Cu at 2.53, 1 Cu at 2.55, 1 Cu at 2.69, 1 Cu at 2.70, 1 Cu at 2.73, 1 Cu at 2.77, 1 Mg at 2.79, 1 Mg at 2.83", "height_over_the_clean_slab's_outermost_atom_A": -0.14, "most_displaced_atom_of_the_slab": "Mg, by 4.57 Å, with its neighbours 1 Cu at 2.54, 1 Cu at 2.57, 1 Mo at 2.83 Å", "adatom's_Bader_charge_e": -0.11, "adatom's_Hirshfeld_moment_muB": 2.42, "cell's_moment_muB": 3.25, "change_in_the_work_function_eV": -0.3, "atoms_around_the_adatom_A": "Mo 0.00 0.00 0.00; Cu -2.48 0.07 0.05; Cu 0.21 -1.24 -2.19; Cu 0.20 1.29 -2.19; Cu -1.10 -2.44 -0.29; Cu 1.43 -2.27 -0.31; Cu -1.14 2.46 -0.32; Cu 1.43 2.35 -0.31; Mg 2.75 0.05 0.47; Mg 0.10 2.11 1.87; Cu -2.28 -1.19 -2.09; Cu -2.31 1.27 -2.12; Cu 2.72 -1.19 -2.08; Cu 2.71 1.26 -2.09; Cu -1.07 0.03 -3.91; Cu 1.47 0.03 -3.89"}}, "clean_surface": {"work_function_eV": {"r²SCAN+rVV10": 4.05, "PBEsol": 4.03, "RPBE": 3.83}, "top_layer's_d_band_centre_from_the_Fermi_level_eV": {"r²SCAN+rVV10": {"Cu": -2.71}}}, "free_atom": {"moment_muB": {"r²SCAN+rVV10": 6.0, "PBEsol": 6.0, "RPBE": 6.0}}, "notes_on_the_results": {"doubts": ["The search met a structure in which the atom has gone beneath the surface, or displaced or reacted with its atoms, and which is 0.50 eV lower in r²SCAN+rVV10. So any barriers are those of a metastable adatom, and the barrier to that structure, which wasn't calculated, may be lower."]}, "run_times": ["r²SCAN+rVV10 relaxation of a bulk metal in the DFT code (1 atoms): 8 s on 8 vCPUs (AMD EPYC).", "r²SCAN+rVV10 relaxation of a clean slab (80 atoms): 413 s on 16 vCPUs (AMD EPYC).", "search for sites and paths on the learned potential PET-MAD-S v1.6.0 (81 atoms): 501 s on 8 vCPUs (AMD EPYC).", "r²SCAN+rVV10 single points that steer the search in the DFT code, 10 runs (81 atoms): 89 to 759 s each on 16 vCPUs (AMD EPYC, Intel Xeon).", "search for sites and paths on the learned potential PET-OMat-S v1.0.0, corrected to the DFT points so far, 3 runs (81 atoms): 157 to 299 s each on 8 vCPUs (AMD EPYC).", "r²SCAN+rVV10 points that settle a minimum, and its search for lower states, in the DFT code, 3 runs (81 atoms): 807 to 1,067 s each on 16 vCPUs (AMD EPYC 9755, Intel Xeon).", "r²SCAN+rVV10 points that settle a saddle, and its search for lower states, in the DFT code, 2 runs (81 atoms): 634 to 785 s each on 16 vCPUs (AMD EPYC, Intel Xeon).", "r²SCAN+rVV10 single point of a clean slab, with the search for lower states, in the DFT code (80 atoms): 617 s on 16 vCPUs (AMD EPYC).", "r²SCAN+rVV10 states of a free atom in the DFT code (1 atoms): 25 s on 8 vCPUs (AMD EPYC).", "r²SCAN+rVV10 single points for the adatom's vibrations in the DFT code, 2 runs (81 atoms): 629 to 1,386 s each on 16 vCPUs (Intel Xeon).", "PBEsol relaxation of a bulk metal in the DFT code (1 atoms): 7 s on 8 vCPUs (AMD EPYC).", "PBEsol relaxation of a clean slab, 2 runs (80 atoms): 27 to 254 s each on 16 vCPUs (AMD EPYC).", "PBEsol single point of a clean slab, with the search for lower states, in the DFT code (80 atoms): 394 s on 16 vCPUs (AMD EPYC).", "PBEsol states of a free atom in the DFT code (1 atoms): 10 s on 8 vCPUs (AMD EPYC).", "PBEsol points that settle a minimum, and its search for lower states, in the DFT code (81 atoms): 862 s on 16 vCPUs (Intel Xeon).", "PBEsol points that settle a saddle, and its search for lower states, in the DFT code, 2 runs (81 atoms): 444 to 596 s each on 16 vCPUs (Intel Xeon, Intel Xeon 6975P-C).", "RPBE relaxation of a bulk metal in the DFT code (1 atoms): 6 s on 8 vCPUs (AMD EPYC).", "RPBE relaxation of a clean slab, 2 runs (80 atoms): 45 to 400 s each on 16 vCPUs (AMD EPYC).", "RPBE single point of a clean slab, with the search for lower states, in the DFT code (80 atoms): 393 s on 16 vCPUs (AMD EPYC).", "RPBE states of a free atom in the DFT code (1 atoms): 9 s on 8 vCPUs (AMD EPYC).", "RPBE points that settle a minimum, and its search for lower states, in the DFT code (81 atoms): 331 s on 16 vCPUs (AMD EPYC).", "RPBE points that settle a saddle, and its search for lower states, in the DFT code, 2 runs (81 atoms): 351 to 624 s each on 16 vCPUs (AMD EPYC, Intel Xeon)."]}